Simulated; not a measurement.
{"formula": "Ba6In2Sn", "space_group": "Immm", "property": "relaxed structure and formation energy", "method": {"name": "r²SCAN", "program": "dft", "known_error": "On alloys and other crystals with few anions or none in our tests, it missed measured formation enthalpies by 0.05 eV per atom and volumes by 1.5% on average. Its competing phases and elements may have used any of our builds. Put on one zero, their energies agreed within 0.13 meV per atom in nine of ten, but about one magnetic run in fifty ended in another state."}, "notes": ["A learned potential took the relaxation's first steps, and DFT finished it. No distortion of lower symmetry was looked for, except any that an order of spins or orbitals brings, so the crystal may be unstable against one.", "The values with spin–orbit coupling rest on a further run, with no atom moved and the spins started along c. All the others leave it out.", "The hull is built from a list of measured and predicted phases of these elements, in the same method. Most of those were relaxed by a learned potential and then loosely by DFT, which in a few left the potential's cell as it was.", "The states at the Fermi level are averaged over about 0.1 eV.", "A label such as Ba1 counts that element's sites, in the structure's order.", "The formation energy is relative to bcc Ba, tetragonal In and grey Sn.", "Our list of phases has no other structure of this formula, so none was compared.", "r²SCAN puts grey tin, the reference for Sn, about 0.1 eV per atom too far below white tin, the metal (against the real difference in Mehl et al., arXiv:2010.07168). So a metal's formation energy can be about 0.1 eV too high for each Sn atom, as our fit to measured intermetallics also finds, with a wide scatter. That changes its energy above the hull only where elemental Sn is a competing phase."], "caution": "Some of these results are doubtful; see the notes after them.", "values": {"formation_energy_eV_per_atom": -0.461, "energy_above_hull_meV_per_atom": 87, "cohesive_energy_eV_per_atom": 2.71, "band_gap_eV": 0.0, "states_at_fermi_level_per_eV_per_atom": 0.74, "unenhanced_sommerfeld_coefficient_mJ_per_K2_per_mol_of_atoms": 1.75, "density_g_per_cm3": 4.59, "volume_Å3_per_atom": 47.14, "magnetic_order": "ferromagnetic", "kind_of_order_is_decided_in_this_method": false, "net_moment_μB_per_formula_unit": 0.47, "formation_energy_with_spin_orbit_eV_per_atom": -0.465, "band_gap_with_spin_orbit_eV": 0.0, "states_at_fermi_level_with_spin_orbit_per_eV_per_atom": 0.75, "dimensions_of_bonding": 3, "is_polar": false, "nearest_neighbours_Å": {"In–In": 2.98, "Ba–In": 3.57, "Ba–Sn": 3.71}, "neighbours": {"Ba1": "2 In at 3.59 and 4.06 Å, 2 Sn at 3.86 and 3.87 Å and 9 Ba at 4.30 to 4.44 Å", "Ba2": "3 In (1 at 3.57 and 2 at 3.58 Å), 8 Ba at 4.01 to 4.44 Å and 1 Sn at 4.03 Å", "Ba3": "3 In (1 at 3.59 and 2 at 3.62 Å), 1 Sn at 3.71 Å and 7 Ba at 4.11 to 4.44 Å", "In1": "8 Ba (4 at 3.58 and 4 at 3.59 Å)", "In2": "1 In at 2.98 Å and 8 Ba (2 at 3.57, 4 at 3.62 and 2 at 4.06 Å)", "Sn1": "8 Ba (4 at 3.86 and 4 at 4.03 Å) [4 more Ba at 4.64 Å]", "Sn2": "8 Ba (4 at 3.71 and 4 at 3.87 Å)"}, "shortest_distances_of_other_pairs_Å": {"In–Sn": 3.89}, "lowest_mixture_of_other_formulas": [{"formula": "Ba28In11", "space_group": "Imm2", "share_of_atoms": 0.51, "formation_energy_eV_per_atom": -0.395, "structure_is_by_analogy": true}, {"formula": "Ba2Sn", "space_group": "Pnma", "share_of_atoms": 0.333, "formation_energy_eV_per_atom": -0.769, "structure_is_from": "the Materials Project"}, {"formula": "BaIn", "space_group": "Cmcm", "share_of_atoms": 0.157, "formation_energy_eV_per_atom": -0.579, "structure_is_from": "the Materials Project"}], "energy_above_that_mixture_meV_per_atom": 87}, "structure": {"cell": {"a": 11.332, "b": 11.824, "c": 12.667}, "sites": [["Ba", "8l", 0, 0.3128, 0.2503], ["Ba", "8m", 0.1915, 0, 0.1585], ["Ba", "8n", 0.2721, 0.3263, 0], ["In", "4g", 0, 0.171, 0], ["In", "4i", 0, 0, 0.3822], ["Sn", "2b", 0, 0.5, 0.5], ["Sn", "2d", 0.5, 0, 0.5]], "relaxed_in": "r²SCAN", "before_relaxation": {"source": "a calculated one from the Alexandria database", "space_group": "Immm", "cell": {"a": 11.322, "b": 11.989, "c": 12.529}, "sites": [["Ba", "8l", 0, 0.3124, 0.2521], ["Ba", "8m", 0.1972, 0, 0.1583], ["Ba", "8n", 0.2678, 0.3282, 0], ["In", "4g", 0, 0.1701, 0], ["In", "4i", 0, 0, 0.3792], ["Sn", "2b", 0, 0.5, 0.5], ["Sn", "2d", 0.5, 0, 0.5]]}}, "notes_on_the_results": {"notes": ["A rougher run with slight opposed spins ended close enough in energy to parallel spins that those may not be the lowest, so the kind of order isn't decided.", "DFT often gives a metal weak moments that the real one lacks, so this one's may not be real."]}, "run_times": {"relaxation_and_ground_state": ["The learned potential PET-MAD, first guess at the structure, which DFT may not use (18 atoms): 13 s on 4 vCPUs (Intel Xeon).", "r²SCAN single point, 2 runs (18 atoms): 30 s (45 k-points, light settings) and 82 s (16 k-points, spin-polarised) on 4 vCPUs (Intel Xeon).", "r²SCAN single point, 8 runs (spin-polarised, light settings): from 13 s (18 atoms, 48 k-points) to 77 s (36 atoms, 24 k-points) on 16 vCPUs, summing to 6.4 min.", "r²SCAN relaxation, 4 runs (18 atoms): from 38 s (108 k-points, 2 steps) to 2.0 min (72 k-points, spin-polarised, 6 steps) on 16 vCPUs (Intel Xeon), summing to 4.4 min.", "r²SCAN single point with band energies (18 atoms, 108 k-points, bands at 51 k-points, spin-polarised): 3.3 min on 16 vCPUs (Intel Xeon).", "r²SCAN single point with density of states (18 atoms, 3×3×3 k-mesh, 6×6×6 k-mesh for the density of states, spin-polarised): 50 s on 16 vCPUs (Intel Xeon).", "r²SCAN+SOC single point with density of states (18 atoms, 3×3×3 k-mesh, 6×6×6 k-mesh for the density of states): 3.4 min on 16 vCPUs (Intel Xeon).", "Together these used 5.0 vCPU-hours."]}}